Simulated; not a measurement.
{"material": "amorphous Si₀.₈Nb₀.₂O₂.₁ on SiGe₃", "family": "amorphous insulators on silicon, germanium and other cubic channels", "design": {"channel": "SiGe3", "host": "Si", "guest": "Nb", "share": 0.2, "nitrogen": 0}, "what": "band alignment of amorphous Si₀.₈Nb₀.₂O₂.₁ and SiGe₃(001), as the mean of 10 stacks", "method": "A stack is periodic, with two abrupt interfaces on SiGe₃(001), and has no native oxide, interlayer, hydrogen or fixed charge. The insulator has just enough extra anions to take the electrons of the faces' cut bonds. The channel is an unstrained, ordered cell of eight atoms, and not a random alloy. The insulator was melted and quenched between the faces by the learned potential PET-MAD, with every mass set to 25 u, under restraints that keep the channel whole, its back bonds free of anions, the anions apart and the film unpolarised. Then r²SCAN relaxed it for up to about eight steps at one k-point, with the channel's inner planes held, and lined up the two sides by the potentials at their atoms. The insulator's edges are medians over 6 cells of the glass alone, which PET-MAD quenched and r²SCAN relaxed. They are from PBE0 with 1/ε∞ of exact exchange, in one snapshot of PET-MAD's zero-point and 300 K vibrations. The channel's edges are HSE06's at r²SCAN's lattice, with the valence edge raised as spin–orbit coupling raises r²SCAN's. The code is our DFT code, but for the channel's lattice and spin–orbit shift and the glass's ε∞, which are VASP's. The optical permittivity is from r²SCAN in VASP.", "check_against_measurements": {"summary": "This method failed its check, against internal photoemission from one group on 12 channels and photoemission from seven groups on silicon. Between channels, a change in the insulator's conduction edge over the channel's valence edge was 0.68 eV off (root mean square), where 0.5 was allowed and predicting no change gives 0.70. A change of insulator was 0.69 eV off for electrons, against 0.64, and 0.87 for holes, against 0.92. Without silica, both were about twice as far off as predicting no change. Against internal photoemission, the conduction edges of insulators other than silica lay 0.5 eV too low on silicon, on average, and 0.5 eV too high on germanium. Barriers for holes were 0.7 eV too high on average, and Al₂O₃'s and HfO₂'s on silicon 0.9 to 2.3 eV too high. Nine of the alloy channels weren't compared, SiGe among them. The channel's gap, which the barrier for electrons subtracts, is unchecked, as are the density, the permittivity and the bonds.", "properties": {}}, "caveats": ["The potential feels no long-range field, and it sets where the ions near the interface end up, and so the interface's dipole. Melting eight pairs again in r²SCAN moved their mean barriers by up to 0.7 eV, and the standard errors leave that out.", "A stack has a gap if r²SCAN gives it over 0.3 eV at its one k-point. The others are averaged in, and the mean is unsound if they are the majority.", "By our own rule, a cell is partly crystallised if its cations' strongest Bragg peak is over half a perfect crystal's. Glassy ones have 0.15 to 0.4 of it, and some lie between.", "The hybrid's gaps of these glasses can miss those of real films by about 2 eV either way. Silica's is 9.9 eV against a measured 8.9 (Afanas'ev and Stesmans, 2000)."], "percent_of_stacks_with_a_gap": 80.0, "channel_gap_ev": 0.817, "values": {"electron_barrier_ev": 2.147, "hole_barrier_ev": 4.56, "insulator_gap_ev": 7.524, "density_g_cm3": 2.675, "optical_permittivity": 2.501}, "standard_errors_of_sampling": {"electron_barrier_ev": 0.226, "hole_barrier_ev": 0.236, "insulator_gap_ev": 0.162, "density_g_cm3": 0.024, "optical_permittivity": 0.014}, "standard_deviation_between_stacks_ev": 0.658, "with_the_glass_edges_from": {"r2scan": {"electron_barrier_ev": 1.015, "hole_barrier_ev": 2.515}, "hse06": {"electron_barrier_ev": 1.347, "hole_barrier_ev": 3.331}, "dielectric_dependent_pbe0_at_rest": {"electron_barrier_ev": 2.193, "hole_barrier_ev": 4.71}}, "partly_crystallised_but_counted_with_the_rest": {"stacks": "0 of 10", "cells_of_the_glass": "0 of 6"}, "definitions": "The barrier for holes is the channel's valence edge less the insulator's, and that for electrons is the insulator's conduction edge less the channel's. By our own rule, the glass's valence edge passes over one filled level for every 20 anions, which in oxides usually puts it 0.2 to 0.7 eV under the highest, and with nitrogen can put it further. Its conduction edge passes over up to as many empty levels that are spread over fewer than ten atoms.", "run_times": ["r²SCAN and HSE06 on the channel's crystal in our DFT code (8 atoms): 227 s on 16 vCPUs (AMD EPYC).", "melt, quench and vibrations of the glass with PET-MAD, 6 runs (124 atoms): 2,899 to 3,081 s each on 4 vCPUs (AMD EPYC).", "r²SCAN relaxation of the glass in our DFT code, 6 runs (124 atoms): 140 to 520 s each on 16 vCPUs (AMD EPYC, Intel Xeon).", "levels of the glass in our DFT code, once with HSE06 and twice with dielectric-dependent PBE0, 6 runs (124 atoms): 265 to 949 s each on 16 vCPUs (AMD EPYC, Intel Xeon).", "melt and quench of the insulator on the channel with PET-MAD, 10 runs (228 atoms): 927 to 2,066 s each on 16 vCPUs (AMD EPYC).", "r²SCAN relaxation of the stack in our DFT code, 10 runs (228 atoms): 238 to 492 s each on 16 vCPUs (Intel Xeon)."]}